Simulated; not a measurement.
{"formula": "TiPt2Zn2Ga", "space_group": "Pmc2_1", "property": "plasma frequency and Fermi velocity", "method": {"name": "r²SCAN", "program": "The DFT code and BoltzTraP2 26.3.1", "known_error": "In our tests on 28 metals, its plasma frequencies missed the measured ones by 13% in the median and were mostly too high, most of all in the magnets Fe and FeSn, at 1.7 and 2.6 times the measured."}, "notes": ["BoltzTraP2 interpolated the bands from 200 irreducible k-points. The sums over the Fermi surface are at 300 K, without spin–orbit coupling. The plasma frequency is Drude's, unscreened. All electrons are taken to have one mean free path λ, which isn't calculated. Correlations that make electrons heavier are left out."], "structure": {"cell": {"a": 4.111, "b": 7.933, "c": 5.648}, "sites": [["Ti", "2a", 0, 0.101, 0], ["Pt", "2a", 0, 0.404, 0.1834], ["Pt", "2b", 0.5, 0.0747, 0.6927], ["Zn", "2a", 0, 0.2762, 0.5987], ["Zn", "2b", 0.5, 0.3982, 0.8639], ["Ga", "2b", 0.5, 0.2365, 0.3034]], "relaxed_in": "r²SCAN", "starting_structure": "a calculated one from the Alexandria database"}, "values": {"plasma_frequency_eV": 2.93, "rms_fermi_velocity_1e5_m_per_s": 4.11, "resistivity_times_mean_free_path_1e-16_ohm_m2": 25.5, "lowest_plasma_frequency_eV": 1.52, "highest_plasma_frequency_eV": 4.3, "resistivity_times_mean_free_path_along_best_axis_1e-16_ohm_m2": 13.2, "resistivity_times_mean_free_path_along_worst_axis_1e-16_ohm_m2": 76.4}, "ground_state": {"method": "r²SCAN", "program": "dft", "energy_above_hull_meV_per_atom": 82, "magnetic_order": "none"}, "notes_on_the_results": {"notes": ["The plasma frequency is 4.30 eV along a, 2.24 along b and 1.52 along c, with a root mean square of 2.93. On their own k-mesh, these sums have 0.30 states per eV and atom at the Fermi level.", "The resistivity times λ is 13.2 × 10⁻¹⁶ Ω m² along a, 34.9 along b and 76.4 along c, with a harmonic mean of 25.5."]}, "run_times": {"this_property": ["r²SCAN single point with band energies, 3 runs (12 atoms, 240 k-points): from 18 s (bands at 84 k-points) to 56 s (bands at 320 k-points) on 16 vCPUs, summing to 1.8 min.", "BoltzTraP2, band interpolation and Boltzmann transport, 2 runs (12 atoms, 7 bands): 3 s (84 irreducible k-points) and 4 s (200 irreducible k-points) on 4 vCPUs (AMD EPYC).", "Together these used 29 vCPU-minutes."]}}